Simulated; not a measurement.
{"formula": "Yb(O2)F2", "space_group": "C2/m", "property": "refractive index and optical absorption", "method": {"name": "r²SCAN+rVV10 by independent particles, moved to HSE06's gap, without excitons, local fields, phonons or spin–orbit coupling", "program": "dft", "known_error": "We have no test on compounds of ytterbium, and in our tests on 54 other crystals with direct gaps over 1.2 eV, it missed the refractive index measured below the gap by 3% on average."}, "notes": ["Spin–orbit coupling, which is left out, splits a partly filled f shell, and may change the gap and this spectrum markedly.", "The onsets share the error of HSE06's gap. We have no test on such magnets, and in our tests on 44 magnetic insulators of 3d metals HSE06 missed the measured gap by 0.7 eV on average.", "The remaining notes are on the crystal's structure and ground state.", "r²SCAN binds trivalent Yb too weakly, by about 0.6 eV for each Yb atom beyond its usual error, and divalent YbCl₂ by 0.4, in our tests against measurement. It also puts Yb's filled 4f levels too high, which narrows the gap of a compound of divalent Yb or closes it.", "Beside the open 4f shell of trivalent Ce, Eu or Yb, the gap in r²SCAN+rVV10 usually opens at the 4f levels, and was 4 to 8 times too narrow in our tests on five oxides.", "r²SCAN+rVV10 can choose the wrong magnetic order, or give one to a crystal that really has none."], "caution": "Some of these results are doubtful; see the notes after them.", "structure": {"cell": {"a": 6.53, "b": 3.879, "c": 7.106, "beta": 136.81}, "sites": [["Yb", "2a", 0, 0, 0], ["O", "4i", 0.3828, 0, 0.476], ["F", "4i", 0.2393, 0, 0.8804]], "relaxed_in": "r²SCAN+rVV10", "starting_structure": "a calculated one from the Alexandria database"}, "values": {"refractive_index_at_long_wavelengths": 1.99, "electronic_permittivity": 3.98, "refractive_index_at_589_nm": 2.47, "refractive_index_at_589_nm_by_polarisation": {"along b": 1.59, "at 17° from a": 1.78, "at 63° from c": 3.55}, "birefringence_at_long_wavelengths": 0.971, "birefringence_at_589_nm": 1.961, "abbe_number": null, "onset_of_direct_absorption_at_1_per_μm_eV": 2.56, "onset_above_band_gap_eV": 0.18, "onset_of_direct_absorption_at_10_per_μm_eV": 2.56, "direct_absorption_at_589_nm_per_μm": 0, "efficiency_of_an_ideal_solar_cell_0.5_μm_thick_by_direct_absorption_percent": 10.4}, "ground_state": {"method": "r²SCAN+rVV10", "program": "dft", "energy_above_hull_meV_per_atom": 175, "magnetic_order": "antiferromagnetic", "kind_of_order_is_decided_in_this_method": false}, "notes_on_the_results": {"notes": ["The shift to HSE06's gap, of 1.96 eV, is probably set by d or f levels. It would then be false for the other transitions, and this spectrum far from the real one.", "Every transition is moved up by 1.96 eV, which makes the least direct gap 2.56 eV, as in HSE06. The band gap in HSE06 is 2.37 eV, and without phonons nothing is absorbed between the two.", "The transition across r²SCAN+rVV10's least direct gap is weak: its Kane energy 2|p|²/m is 0.09 eV, as a mean over polarisations. No transition at that point up to 3.0 eV higher has a mean Kane energy of 1 eV. But absorption is strong just above that gap, so the transition across the least direct gap doesn't describe the edge.", "Some polarisation reaches 1 per μm at 2.56 eV, and at 3.30 eV all of them do, a spread of 0.75 eV. The first polarisation lies at 63° from c and the last at 10° from a, 84° apart.", "Up to 10 eV, the mean ε₂, smoothed by 0.1 eV, has 6 peaks, of which the lowest in energy and the most prominent are 16 at 2.7 eV, 1.8 at 4.6 eV, 1.4 at 8.8 eV and 1.4 at 9.7 eV.", "The mean index rises by 2.3867 from 656 to 486 nm, for an Abbe number of 0.6, which doesn't count, since the crystal absorbs at or near those wavelengths.", "Sunlight (AM1.5G) offers 7.8 mA/cm² above the band gap of 2.37 eV, of which a film 500 nm thick on a mirror, with no reflection at its front, absorbs 5.5 by direct transitions. With only the radiative loss of a perfect absorber with that gap, a film's efficiency would be 10.4%. That is as uncertain as the absorption near the edge.", "The shift exceeds the gap that it corrects, so the strength of the absorption near the edge is uncertain. Where that absorption is strong, the index is uncertain too, even at long wavelengths. In a magnet one shift for all transitions is crude, and those within an ion's own shell, which colour many such crystals, are missing. Local fields, which are strong in a molecule or a molecular ion, would lower the index most along its bonds, and can halve the birefringence. r²SCAN+rVV10 misplaces the f levels of Yb, so the transitions from or to them are unreliable.", "The remaining notes are on the crystal's structure and ground state.", "The crystal's relaxation moved far from the starting structure.", "The crystal's strongest bonds, judged by their lengths, formed layers before its relaxation, and now form a three-dimensional network.", "The magnetic order is undecided, since the states that were compared may fill their orbitals differently."]}, "run_times": {"this_property": ["HSE06 single point with band energies (10 atoms, 64 k-points, bands at 1 k-point, spin-polarised): 99 s on 16 vCPUs (AMD EPYC).", "r²SCAN+rVV10 single point with independent-particle optics, 2 runs (10 atoms, 300 k-points, spin-polarised): 35 s (1 k-point for the optics, 24 empty bands) and 3.4 min (39 empty bands, k·p interpolation between the k-points) on 16 vCPUs (Intel Xeon).", "Together these used 89 vCPU-minutes."]}}